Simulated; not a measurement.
{"material": "amorphous Hf₅₃Al₄₇ oxide", "family": "amorphous high-κ oxides", "design": {"base": "Hf", "second": "Al", "second_percent": 47, "third": null, "third_percent": 0, "fourth": null, "fourth_percent": 0, "nitrogen": 0}, "nominal_atomic_percent": {"Al": 17.0, "Hf": 19.17, "O": 63.83}, "method": "One cell of this glass, which learned potentials quenched from the melt and DFT then relaxed. One cell's values scatter about the glass's. Springs kept the hot anions from pairing. So fast a quench leaves more disorder than a real glass has, and the composition may really crystallise or unmix. VASP then calculated the cells in r²SCAN+rVV10 at one k-point, without spin. A cell counts as relaxed if no force is over 0.15 eV/Å. A learned potential proposes how the ions follow a strain or a field, and directions in which it slides are pinned. That can leave one cell's modulus a fifth too high. The moduli are Voigt's averages, an upper bound. Neighbours are counted within 1.32 times the cation's usual distance to its three nearest anions, and their means are over the cations. The mean bond length averages each kind of bond's median. The formation energy is from the elements' crystals and molecules, whose runs had their own cutoff and k-meshes, with no correction. The electrons' responses are plain r²SCAN's. The spectrum is of independent electrons on a finer mesh, with the empty bands raised by HSE06's shift. Tauc's line is fitted where α is 30,000 to 200,000 per cm, and no gap is given where it ends well below the cells' lowest transitions. The index is at 633 nm, from ε∞ in a finite field, with that spectrum's dispersion.", "check_against_measurements": {"summary": "Against measurements on dense films and bulk glasses of oxides and oxynitrides, this method's mean error, and its root-mean-square error in a change, were: density 1% low and 5% (45 cases); Young's modulus 18% low and 21% (29 cases); index 1% high and 3% (34 cases); dielectric constant κ 3% low and 37% (76 cases); Tauc gap 13% low and 23% (31 cases, and 1 with no value). Over amorphous materials of all sorts, they were 1% high and 2% for 50 bond lengths, and 1% high and 13% for 53 coordination numbers. No formation energy or thermal conductivity was compared.", "properties": {"density": {"bar": "met", "least_change_taken_as_resolved": "12%"}, "Young's modulus": {"bar": "missed, with an error in a change of 21% (23% among films), against a bar of 11% and 64% for predicting no change", "least_change_taken_as_resolved": "26%"}, "refractive index": {"bar": "missed, with an error in a change of 4.1% among films, against a bar of 3.5% and 19% for predicting no change", "least_change_taken_as_resolved": "7%"}, "dielectric constant κ": {"bar": "missed, with an error in a change of 37% (45% among films), against a bar of 15% and 90% for predicting no change", "least_change_taken_as_resolved": "57%"}, "Tauc gap": {"bar": "missed, with an error in a change of 23%, against a bar of 9% and 39% for predicting no change", "least_change_taken_as_resolved": "26%"}, "mean bond length": {"bar": "missed, with an error in a change of 2.7% among films, against a bar of 2% and 22% for predicting no change", "least_change_taken_as_resolved": "4%"}, "mean coordination number": {"bar": "missed, with an error in a change of 13% (15% among films), against a bar of 10% and 69% for predicting no change", "least_change_taken_as_resolved": "17%"}}}, "atoms_in_the_cell": {"Al": 16, "Hf": 19, "O": 62}, "density_g_per_cm3": 6.912, "youngs_modulus_gpa": 135.627, "mean_coordination": 5.371, "mean_bond_length_angstrom": 1.982, "formation_energy_ev_per_atom": -3.503, "static_dielectric_constant": 13.637, "refractive_index": 1.916, "tauc_gap_ev": 5.72, "bulk_modulus_gpa": 121.117, "shear_modulus_gpa": 51.633, "electronic_dielectric_constant": 3.583, "hse06_gap_between_levels_at_gamma_ev": 5.364, "failures": [], "structure_from_the_learned_potential": {"cubic_cell_side_angstrom": 10.534, "positions_angstrom": {"Al": [[8.357, 1.068, 5.488], [10.511, 6.206, 8.043], [1.119, 2.698, 1.654], [4.432, 1.46, 9.863], [6.038, 3.037, 4.29], [5.591, 8.469, 1.057], [2.58, 7.577, 1.727], [9.371, 1.059, 2.402], [3.308, 9.036, 9.673], [0.48, 4.36, 5.635], [1.499, 10.135, 1.707], [4.598, 7.598, 3.833], [6.606, 6.531, 5.726], [8.518, 8.794, 5.156], [2.674, 6.548, 7.776], [3.802, 1.564, 2.538]], "Hf": [[2.913, 10.372, 7.065], [8.375, 3.569, 6.936], [0.941, 1.277, 9.221], [9.415, 4.224, 3.297], [0.785, 5.421, 0.252], [5.745, 5.056, 8.206], [6.019, 8.341, 7.988], [9.571, 9.613, 7.929], [9.568, 8.108, 2.51], [6.094, 1.145, 7.178], [7.695, 0.007, 10.401], [6.369, 10.344, 3.603], [3.451, 3.107, 7.127], [8.761, 3.47, 10.292], [3.795, 4.088, 0.59], [8.334, 6.86, 10.316], [1.408, 7.722, 4.869], [6.656, 5.523, 2.339], [3.117, 4.574, 3.95]], "O": [[9.609, 0.265, 9.539], [10.275, 10.069, 2.216], [10.044, 4.859, 7.015], [4.616, 3.873, 4.96], [6.931, 6.71, 8.918], [1.949, 1.723, 7.463], [7.161, 5.048, 6.404], [3.591, 2.859, 9.222], [4.418, 2.112, 0.963], [0.998, 10.056, 8.079], [8.613, 6.084, 3.042], [7.543, 3.853, 8.781], [5.301, 1.61, 3.493], [10.16, 4.043, 1.34], [6.264, 10.059, 1.473], [1.311, 8.162, 2.803], [8.448, 1.659, 0.911], [5.021, 9.161, 4.314], [9.595, 3.291, 5.188], [2.189, 9.337, 5.548], [7.53, 7.912, 6.279], [9.643, 7.691, 8.443], [2.498, 5.9, 1.291], [9.97, 7.906, 4.586], [4.958, 9.919, 7.43], [5.3, 6.804, 6.898], [2.145, 3.866, 5.665], [7.548, 9.57, 8.553], [6.898, 10.513, 5.614], [1.3, 6.648, 6.607], [10.196, 6.915, 1.015], [3.675, 5.116, 7.651], [4.286, 7.849, 2.091], [10.256, 2.821, 9.144], [7.89, 8.883, 3.501], [2.633, 2.995, 2.705], [9.406, 10.115, 5.937], [5.015, 8.601, 9.944], [4.172, 1.351, 6.314], [5.979, 6.528, 4.09], [3.145, 6.651, 4.255], [0.626, 5.132, 4.025], [3.109, 8.211, 8.147], [2.876, 0.144, 2.588], [4.721, 4.691, 2.388], [3.229, 0.23, 9.353], [6.091, 1.048, 9.37], [6.712, 7.167, 1.189], [7.744, 4.973, 0.705], [8.496, 8.79, 0.568], [5.49, 3.124, 7.539], [1.82, 3.667, 0.311], [8.228, 0.979, 3.696], [7.054, 2.469, 5.593], [9.629, 5.39, 9.539], [5.022, 5.105, 10.057], [1.499, 6.089, 9.037], [10.475, 2.295, 2.913], [1.216, 1.141, 0.728], [2.225, 8.841, 0.517], [7.329, 3.821, 3.316], [8.348, 1.521, 7.286]]}}, "structure_relaxed_by_dft": {"cubic_cell_side_angstrom": 10.497, "positions_angstrom": {"Al": [[8.444, 1.194, 5.43], [10.484, 6.163, 7.977], [1.101, 2.697, 1.629], [4.432, 1.463, 9.832], [5.985, 3.045, 4.307], [5.585, 8.441, 1.068], [2.575, 7.532, 1.756], [9.349, 1.025, 2.364], [3.308, 9.011, 9.653], [0.45, 4.126, 5.606], [1.474, 10.093, 1.674], [4.575, 7.593, 3.864], [6.618, 6.517, 5.698], [8.397, 8.93, 5.162], [2.67, 6.546, 7.747], [3.761, 1.562, 2.541]], "Hf": [[2.93, 10.353, 7.039], [8.326, 3.552, 6.989], [0.928, 1.301, 9.168], [9.346, 4.15, 3.272], [0.774, 5.417, 0.244], [5.719, 5.046, 8.191], [6.018, 8.305, 7.943], [9.568, 9.575, 7.878], [9.502, 8.032, 2.561], [6.139, 1.105, 7.144], [7.67, 0.01, 10.326], [6.348, 10.351, 3.567], [3.487, 3.102, 7.071], [8.72, 3.448, 10.272], [3.766, 4.07, 0.571], [8.32, 6.836, 10.267], [1.362, 7.735, 4.88], [6.608, 5.504, 2.329], [3.084, 4.578, 3.929]], "O": [[9.59, 0.269, 9.481], [10.236, 9.999, 2.194], [10.017, 4.803, 6.932], [4.58, 3.892, 4.978], [6.899, 6.681, 8.883], [1.96, 1.747, 7.431], [7.161, 5.039, 6.385], [3.635, 2.88, 9.186], [4.388, 2.099, 0.972], [1.025, 10.033, 8.055], [8.588, 6.036, 3.068], [7.479, 3.869, 8.799], [5.252, 1.632, 3.497], [10.125, 4.014, 1.333], [6.237, 10.045, 1.469], [1.271, 8.059, 2.814], [8.431, 1.645, 0.898], [5.015, 9.163, 4.316], [9.538, 3.027, 5.227], [2.191, 9.331, 5.522], [7.513, 7.908, 6.275], [9.609, 7.648, 8.413], [2.477, 5.844, 1.33], [9.885, 7.95, 4.622], [4.961, 9.879, 7.382], [5.282, 6.786, 6.841], [2.147, 3.821, 5.639], [7.527, 9.575, 8.463], [7.018, 10.434, 5.56], [1.28, 6.673, 6.611], [10.118, 6.871, 1.02], [3.665, 5.109, 7.624], [4.28, 7.814, 2.108], [10.156, 2.817, 9.033], [7.837, 8.867, 3.468], [2.6, 2.997, 2.675], [9.458, 10.171, 5.916], [5.017, 8.586, 9.917], [4.194, 1.345, 6.28], [5.962, 6.52, 4.075], [3.11, 6.643, 4.261], [0.566, 4.98, 4.037], [3.118, 8.203, 8.12], [2.839, 0.135, 2.576], [4.694, 4.653, 2.399], [3.229, 0.241, 9.324], [6.081, 1.059, 9.338], [6.724, 7.153, 1.198], [7.736, 4.947, 0.731], [8.448, 8.771, 0.498], [5.523, 3.112, 7.508], [1.786, 3.635, 0.251], [8.193, 1.005, 3.641], [7.013, 2.447, 5.579], [9.605, 5.345, 9.479], [5.003, 5.14, 10.058], [1.505, 6.076, 9.007], [10.441, 2.263, 2.894], [1.186, 1.137, 0.709], [2.216, 8.789, 0.53], [7.275, 3.805, 3.326], [8.283, 1.512, 7.298]]}}, "run_times": ["melt and quench on the learned potential PET-MAD-S 1.6 (with VASP's single points, to correct its pressure), 2 runs (97 atoms): 6,500 to 6,639 s each on 4 vCPUs (AMD EPYC).", "r²SCAN+rVV10 relaxation in VASP, 6 runs (97 to 102 atoms): 228 to 527 s each on 16 vCPUs (AMD EPYC, Intel Xeon).", "r²SCAN response to a field in VASP, 4 runs (97 to 102 atoms): 743 to 1,150 s each on 16 vCPUs (AMD EPYC, Intel Xeon).", "r²SCAN+rVV10 force constants in VASP, 4 runs (97 to 102 atoms): 495 to 874 s each on 16 vCPUs (AMD EPYC).", "r²SCAN+rVV10 elastic constants in VASP, 6 runs (97 to 102 atoms): 650 to 1,090 s each on 16 vCPUs (AMD EPYC, Intel Xeon).", "HSE06 levels in VASP, 4 runs (97 to 102 atoms): 140 to 230 s each on 16 vCPUs (AMD EPYC, Intel Xeon).", "r²SCAN optical spectrum in VASP, 4 runs (97 to 102 atoms): 379 to 470 s each on 16 vCPUs (AMD EPYC, Intel Xeon).", "melt and quench on the learned potential PET-MAD-S 1.6, 4 runs (97 to 102 atoms): 4,944 to 5,666 s each on 4 vCPUs (AMD EPYC, Intel Xeon)."]}